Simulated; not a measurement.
{"formula": "C10H10O12Zn2", "space_group": "P2_1/c", "property": "orbital make-up of the electronic states", "method": {"name": "r²SCAN+rVV10, with Löwdin's projections of the states", "program": "our DFT code", "known_error": "In our tests on 61 crystals, our DFT code and VASP agreed within 0.05 eV on a centre and 1 point on a share nine times in ten, but another choice of orbitals often changes a share by 10 to 60% of itself, and typically moves a centre by 0.1 eV, or by 0.3 for an early metal's d and 0.7 for a metal's p."}, "notes": ["Our DFT code projects the states on free atoms' orbitals, made orthogonal by Löwdin's method, and our own script averages over energy, so counts and shares are approximate.", "A shell's centre is the mean energy of the middle 80% of its filled states, over all its element's atoms, and its marks are the means around their 10% and 90% points. Its count includes its share of the bonds, so a formally empty shell has one too.", "What a shell has below the lowest energy that is counted, as in the 2s bands of N, O and F, is left out, so its count can be short.", "In our tests against measurement (in arXiv:1505.05245 and arXiv:2007.11150), r²SCAN put the d states of Zn and Cd 1.6 to 3.2 eV too high.", "Energies are from the valence-band top, and states are counted down to −12 eV, or −17 for Zn 3d. A shell may have gaps between its marks, so its centre is a mean and needn't be a level. Weight in a distant band can pull a mark far out, and the centre too.", "The shares of the highest filled and the lowest empty state are means over any states that are degenerate with them. Those within 0.3 eV can differ, since a flatter band nearby can outweigh that state.", "The rest of the states lies in shells that aren't named, such as most elements' outer s, or in no orbital, as between the atoms. Most metals' empty p shells aren't projected on, so their neighbours' counts and shares take in part of that weight.", "The remaining notes are on the crystal's structure and ground state.", "The gap in r²SCAN+rVV10 is typically 20 to 30% too narrow, by our tests."], "values": {"filled_shells": {"Zn 3d": {"electrons_per_atom": 10.0, "centre_eV": -4.03, "lower_mark_eV": -5.8, "upper_mark_eV": -2.3}, "H 1s": {"electrons_per_atom": 0.4, "centre_eV": -6.89, "lower_mark_eV": -8.9, "upper_mark_eV": -3.5}, "C 2p": {"electrons_per_atom": 2.4, "centre_eV": -5.0, "lower_mark_eV": -9.9, "upper_mark_eV": -0.8}, "O 2p": {"electrons_per_atom": 4.9, "centre_eV": -3.61, "lower_mark_eV": -7.8, "upper_mark_eV": -0.7}}, "shares_within_0.3_eV_of_the_valence_band_top_percent": {"O 2p": 52, "C 2p": 42, "Zn 3d": 5, "the rest": 1}, "shares_within_0.3_eV_of_the_conduction_band_bottom_percent": {"C 2p": 73, "O 2p": 22, "H 1s": 1, "the rest": 4}, "shares_of_the_highest_filled_state_percent": {"O 2p": 54, "C 2p": 39, "Zn 3d": 6, "the rest": 1}, "shares_of_the_lowest_empty_state_percent": {"C 2p": 73, "O 2p": 21, "H 1s": 1, "the rest": 5}}, "structure": {"cell": {"a": 5.126, "b": 16.211, "c": 8.995, "beta": 116.25}, "sites": [["Zn", "4e", 0.0312, 0.1654, 0.3708], ["H", "4e", 0.0382, 0.0884, 0.6393], ["H", "4e", -0.0083, 0.6853, 0.8452], ["H", "4e", 0.3564, 0.0534, 0.5558], ["H", "4e", 0.3918, 0.6005, 0.6454], ["H", "4e", 0.4265, 0.6125, 0.9806], ["C", "4e", 0.0565, 0.0845, 0.026], ["C", "4e", 0.091, 0.1762, 0.0486], ["C", "4e", 0.2182, 0.5565, 0.5829], ["C", "4e", 0.2783, 0.0274, 0.1095], ["C", "4e", 0.4191, 0.554, 0.2775], ["O", "4e", 0.0621, 0.2156, 0.9216], ["O", "4e", 0.0715, 0.6374, 0.9189], ["O", "4e", 0.124, 0.2088, 0.1825], ["O", "4e", 0.2436, 0.503, 0.1789], ["O", "4e", 0.3722, 0.0913, 0.4743], ["O", "4e", 0.3557, 0.6285, 0.2891]], "relaxed_in": "r²SCAN+rVV10", "starting_structure": "a measured one from the Crystallography Open Database"}, "ground_state": {"method": "r²SCAN+rVV10", "program": "our DFT code", "energy_above_hull_meV_per_atom": 109, "magnetic_order": "none"}, "run_times": {"this_property": ["Our DFT code, r²SCAN+rVV10 single point with density of states (68 atoms, 45 k-points, 308-point k-mesh for the density of states): 2.8 min on 16 vCPUs (AMD EPYC)."]}}